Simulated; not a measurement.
{"formula": "HfTiSbP", "space_group": "P-3m1", "property": "Mössbauer parameters", "of": {"nucleus": "121Sb"}, "method": {"name": "r²SCAN", "program": "dft", "known_error": "In our tests its isomer shifts missed 16 measured ones by 0.5 mm/s on average, and its quadrupole couplings missed 83 measured ones of various elements, three of them Sb's, by 10% in the median."}, "notes": ["The parameters are for atoms at rest. Velocities are for the γ ray of 37.13 keV. The coupling is eQVzz, for the ground level's tabulated quadrupole moment Q of −543 mb (Stone, IAEA, INDC(NDS)-0833, 2021).", "The isomer shift is against InSb, from the density at the nucleus by a straight line that is fitted to the measured shifts of 16 sites. In our tests that line put InSb itself at +0.47 mm/s, and not at zero. How well it ranks similar crystals hasn't been tested.", "Spin–orbit coupling is left out, which can move the gradients at and beside Hf and Sb. In our tests it moved some heavy elements' by next to nothing, and Bi's in Bi₂Se₃ by over half."], "caution": "The crystal's structure or ground state is in some doubt; see the notes after the results.", "structure": {"cell": {"a": 3.725, "c": 12.838}, "sites": [["Hf", "2d", "1/3", "2/3", 0.1077], ["Ti", "2d", "1/3", "2/3", 0.4042], ["Sb", "2d", "1/3", "2/3", 0.7381], ["P", "1a", 0, 0, 0], ["P", "1b", 0, 0, 0.5]], "relaxed_in": "r²SCAN", "starting_structure": "a calculated one from the Open Quantum Materials Database"}, "values": {"sites": {"Sb": {"isomer_shift_mm_per_s": 1.22, "quadrupole_coupling_mm_per_s": 2.38, "Vzz_1e21_V_per_m2": -5.43, "asymmetry": 0, "Vzz_axis": "along c"}}}, "ground_state": {"method": "r²SCAN", "program": "dft", "energy_above_hull_meV_per_atom": 8, "magnetic_order": "none"}, "notes_on_the_results": {"notes": ["By Löwdin's projections, Sb's valence shell holds 1.55 s and 3.71 p electrons, of which the p orbital along the axis of Vzz holds 1.29 electrons, and the two across it 1.21 each on average. These counts move charge from anions to cations, so they compare only between sites with like neighbours, and to about 0.03 electron. In our tests an imbalance of under 0.2 electron followed the gradient poorly. In a few test crystals an s electron was worth about −19 mm/s of shift, and a p electron +1.", "The remaining notes are on the crystal's structure and ground state.", "Another structure of this formula, one from OQMD in space group P6_3mc, lies 6 meV per atom below the crystal."]}, "run_times": {"this_property": ["r²SCAN single point with electric field gradients, 2 runs (8 atoms): 11 s (3,388 k-points) and 15 s (1,445 k-points) on 16 vCPUs.", "r²SCAN single point (8 atoms, 676 k-points): 27 s on 4 vCPUs (Intel Xeon).", "Together these used 8.7 vCPU-minutes."]}}